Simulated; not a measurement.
{"formula": "YZrAs", "space_group": "I4/mmm", "property": "Bader charges", "method": {"name": "r²SCAN, with Bader's analysis of the density", "program": "our DFT code", "known_error": "In our tests on over 100 crystals, our DFT code's and VASP's mean charges of an element differed by 0.01 e in the median, and by about 0.3 e at most, in perchlorates, where our DFT code's match a calculation with all the electrons."}, "notes": ["A Bader charge is not an oxidation state: in a salt it's usually smaller, and in an alloy it also counts how the atoms share the space.", "Our own script averages the atoms' charges, and gives any maximum of the density on a bond between two like atoms of a non-metal or metalloid to those atoms.", "Electrons between the atoms, as in an electride, count as an atom's unless the density has a maximum there."], "caution": "The crystal's structure or ground state is in some doubt; see the notes after the results.", "structure": {"cell": {"a": 4.081, "c": 15.982}, "sites": [["Y", "4e", 0, 0, 0.1782], ["Zr", "4c", 0, 0.5, 0], ["As", "4e", 0, 0, 0.3689]], "relaxed_in": "r²SCAN", "starting_structure": "a calculated one, made by putting other elements into a structure from the Materials Project or the Crystallography Open Database and relaxing it with the learned potential PET-OMat"}, "values": {"mean_charges_e": {"Y": 1.48, "Zr": 0.58, "As": -2.06}, "mean_basin_volumes_Å3": {"Y": 17.5, "Zr": 18.8, "As": 30.2}}, "ground_state": {"method": "r²SCAN", "program": "our DFT code", "energy_above_hull_meV_per_atom": 76, "magnetic_order": "ferromagnetic", "kind_of_order_is_decided_in_this_method": false}, "notes_on_the_results": {"notes": ["The remaining notes are on the crystal's structure and ground state.", "The magnetic order is undecided, since the lowest states are too close to rank with confidence. DFT often gives a metal weak moments that the real one lacks, so this one's may not be real."]}, "run_times": {"this_property": ["Our DFT code, r²SCAN single point with Bader charges, 2 runs (6 atoms, 800 k-points, spin-polarised): 63 to 78 s each on 4 vCPUs (AMD EPYC)."]}}